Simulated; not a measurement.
{"formula": "Mo", "space_group": "Im-3m", "property": "dilute substitutional solute", "of": {"solute": "Ir"}, "method": {"name": "r²SCAN supercell, relaxed in a fixed cell and corrected for its strain", "program": "dft", "known_error": "In pure non-magnetic metals, plain r²SCAN missed 22 measured heats of solution by 0.13 eV on average and up to 0.5, 32 changes of volume by 0.6 Å³ and up to 3.8, with transition metals' the worst, and 18 bindings with a vacancy by 0.07 eV and up to 0.2, and all three heats at saturation were 0.3 to 0.7 eV too high."}, "notes": ["One atom of Ir took the place of one of Mo in a supercell of 54 atoms that repeats every 9.5 Å, and the atoms were relaxed in the fixed cell.", "No site between the atoms was calculated. Each relaxation kept its starting symmetry, so a lower form with less would have been missed. Zero-point motion and the entropy of vibrations are left out."], "structure": {"cell": {"a": 3.151}, "sites": [["Mo", "2a", 0, 0, 0]], "relaxed_in": "r²SCAN", "starting_structure": "a measured one from the Crystallography Open Database"}, "values": {"replaces": "Mo", "heat_of_solution_from_its_element_eV": 0.38, "heat_of_solution_at_saturation_eV": 1.06, "change_of_volume_Å3_per_solute_atom": -1.3, "strongest_binding_with_a_neighbouring_vacancy_eV": 0.58}, "ground_state": {"method": "r²SCAN", "program": "dft", "energy_above_hull_meV_per_atom": 0, "magnetic_order": "none"}, "notes_on_the_results": {"notes": ["Its heat of solution is 0.38 eV, counted from fcc Ir (space group Fm-3m). At saturation the heat is 1.06 eV, with a chemical potential, counted from the element at 0 K, of −0.68 eV for Ir, in equilibrium with solid MoIr from the Materials Project. The higher that is, the less dissolves.", "Relaxing moves the nearest atoms: 14 Mo by under 0.01 Å on average. By the cell's stress and the host's bulk modulus, each atom of Ir would shrink the crystal by 1.3 Å³, or 9% of a mean atom's volume. The Ir has next to no moment.", "Its binding energy with a vacancy of Mo at 2.73 Å is 0.58 eV, so they attract. There the Ir hardly moves towards the empty site or away. With other neighbours it is 0.25 eV for Mo at 3.15 Å. Each is counted from the solute and the vacancy in cells of their own, with every cell corrected for its strain."]}, "run_times": {"this_property": ["Choice of a supercell: 3 s on 16 vCPUs (Intel Xeon).", "r²SCAN single point, 3 runs (1 atom, 24×24×24 k-mesh): 4 to 5 s each on 4 vCPUs (AMD EPYC), summing to 14 s.", "r²SCAN single point, 10 runs: from 22 s (53 atoms, 3×3×3 k-mesh, spin-polarised) to 2.5 min (53 atoms, 256 k-points) on 16 vCPUs (AMD EPYC), summing to 11 min.", "r²SCAN relaxation in a fixed cell, 8 runs (3×3×3 k-mesh): from 13 s (53 atoms, 5 steps) to 53 s (53 atoms, 6 steps) on 16 vCPUs (AMD EPYC), summing to 3.8 min.", "Together these used 3.9 vCPU-hours.", "Its runs, timed or not, include those on the perfect crystal, but not any shared ones behind its elements' energies and its competing phases."]}}